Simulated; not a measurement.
{"molecule": "TaCl2Br3", "what": "How tribromodichlorotantalum ionises, takes up an electron and breaks into ions, in the gas", "formula": "Br3Cl2Ta", "about": "Each species is calculated as one molecule in vacuum, in its lowest form found. Molecules are chosen to fill series, and some have never been made.", "series": ["The ions of MCl2Br3, in the gas", "The ions of TaClₙBr3, in the gas", "The ions of TaCl₅₋ₙBrₙ, in the gas", "The ions of TaCl2Brₙ, in the gas", "Ions by the loss of Cl from MCl2Br3, in the gas", "Ions by the loss of Cl from TaCl₅₋ₙBrₙ, in the gas", "Ions by the loss of Cl from TaCl2Brₙ, in the gas", "Ions by the loss of Br from MCl2Br3, in the gas", "Ions by the loss of Br from TaClₙBr3, in the gas", "Ions by the loss of Br from TaCl₅₋ₙBrₙ, in the gas", "Ions by the loss of Br from TaCl2Brₙ, in the gas"], "method": {"program": "PySCF 2.15.1, with density fitting. Our own code converges most of its orbitals, by direct minimisation, moves the atoms, and does some of its sums in a faster order.", "structures": "Relaxed in ωB97X-D3(BJ) and def2-TZVP (def2-SVP on C and H past 12 atoms), with core potentials beyond Kr, and with diffuse s and p functions for an anion. Differences of its forces gave the harmonic vibrations. Hirshfeld's charges and spins rest on spherical, spin-restricted Hartree–Fock atoms in their ground configurations, with fractional fillings.", "search": "A neutral's shapes, conformers and spins were searched with the learned potential OrbMol-v2, and then with DFT. Each ion was relaxed in its likely spins, first in def2-SVP, from the neutral's structure, from forms that the potential proposed and, with up to 8 atoms, from stretched and bent ones. It's the lowest form that any start reached, even if its bonds changed. Other isomers weren't searched for, and may lie lower. For TaCl2Br3⁺, a low form with other bonds that the search had passed over was then tried in ωB97M-V. Whatever its spin, such a further form is given only if, with the shared terms, it's over 0.05 eV below the first in ωB97M-V, and below it in another functional too.", "energies": "Differences of single points on those structures, with all electrons and scalar relativity (X2C), in x2c-TZVPPall with diffuse s, p and d functions (on H, x2c-TZVPall with a diffuse s). Each electronic state is the lowest found in ωB97X-D3(BJ), and the other methods start from it. Open shells are unrestricted, and so is a singlet where that was found to lower it. The main method is ωB97M-V, whose VV10 term is added after convergence, and B2GP-PLYP is a double hybrid. Each species has the spin that is lowest in ωB97M-V, unless all three other functionals put another lower. PBE0, and r²SCAN more so, tend to spread a hole or an extra electron too widely, which makes such ions too stable. An anion counts only if it holds its electron, in ωB97M-V and at its own structure, since the energy of one that doesn't depends on the basis.", "CCSD(T)": "On BHandHLYP's determinant of the same state, in x2c-QZVPPall with diffuse s to f functions (on H, x2c-TZVPPall with diffuse s and p). The empty orbitals are cut to the natural ones with fillings over about 10⁻⁴, and MP2 adds the rest. The valence is correlated, with the outer core of groups 1 to 12 and the filled d shell of groups 13 and 14. It isn't extrapolated to a complete basis.", "shared_terms": "Every method's value includes the same spin–orbit shift, from two-component X2C with Boettger's screening, in a split-valence basis, with 30% exact and 70% non-collinear Slater exchange, whose spin part is scaled where a transition metal's spin would otherwise change. In tests that scaling itself lowered a state by up to 0.14 eV (2% of an ionisation energy), and which states had it isn't recorded. The shift can also miss much of a degenerate level's lowering, which matters most in small radicals of heavy metals. Adiabatic values and thresholds are for 0 K, with the same unscaled zero-point energies. Vertical ones have none. An affinity is positive where the anion lies below the neutral."}, "checks_against_measurements": ["On 24 measured vertical ionisation energies of transition metals' compounds (d⁰ and d¹⁰ halides and oxides, metallocenes and two carbonyls), ωB97M-V is off by a mean of 0.22 eV (2.3%), which passes the limit of 5% that was set beforehand, as do its trends. It had no case like this one, so this counts as unchecked.", "On 23 measured adiabatic ionisation energies of transition metals' compounds (small oxides, carbonyls, Cp compounds and three monofluorides), ωB97M-V is off by a mean of 0.22 eV (2.9%), which passes the limit of 5% that was set beforehand, as do its trends. It had no case like this one, so this counts as unchecked.", "On 36 measured adiabatic electron affinities of transition metals' compounds (mostly oxides and carbonyls, with only two halides), ωB97M-V is off by a mean of 0.20 eV (9.8%), which passes the limit of 12% that was set beforehand, as do its trends. It had no case like this one, so this counts as unchecked.", "On 14 measured vertical detachment energies (two thirds of them of metal halides' closed-shell anions), ωB97M-V is off by a mean of 0.13 eV (2.7%), but that is too few to judge. It gave no value for 1 more. Its mean signed error is -2.0%, and its largest is 0.22 eV. Its differences between related molecules are 17% off, and 5 of the 5 that are clearly not zero have the right sign. The other methods' mean errors are PBE0-D3(BJ) 11.1% on 14, r²SCAN-D4 15.0% on 14, B2GP-PLYP-D3(BJ) 5.4% on 14, CCSD(T) 1.2% on 14.", "On 16 measured thresholds of dissociative ionisation (of halomethanes, three hydrides and three carbonyls), ωB97M-V is off by a mean of 0.25 eV (2.1%), which passes the limit of 3% that was set beforehand, as do its trends. It had no case like this one, so this counts as unchecked.", "Vertical affinities and the other thresholds have no check of their own."], "check_of_the_search": "120 of these molecules, of up to 25 atoms, were drawn at random and calculated again from other starts, with twice the search. Of 63 main-group ones, 59 kept their ionisation energies and adiabatic affinity within 0.05 eV (about 0.5% of an ionisation energy), and in 1 a value changed by over 0.2 eV or only one search found the ion. Of 57 with a transition metal, 54 kept their ionisation energies and adiabatic affinity within 0.05 eV (about 0.5% of an ionisation energy), and in none a value changed by over 0.2 eV or only one search found the ion.", "check_in_a_second_code": "Psi4 1.11 repeated ωB97M-V's single points for 56 small molecules drawn at random, from its own first guess and with no search for the electronic state. Of 99 adiabatic ionisation energies and affinities, 88 agree within 0.02 eV (about 0.2% of an ionisation energy, or 1% of an affinity), and 9 differ by over 0.1 eV. In 8 of those Psi4's total energies are the higher, as they would be if it stopped in a higher state. The median difference is 0.3 meV. ", "ionisation": {"vertical_ionisation_energy": {"eV": {"ωB97M-V": 10.31, "PBE0-D3(BJ)": 10.0, "r²SCAN-D4": 9.8, "B2GP-PLYP-D3(BJ)": 10.22, "CCSD(T)": 10.29}, "agreement": "They agree on its sign, and span 0.51 eV (5% of ωB97M-V's).", "of_which_eV": {"spin–orbit": -0.08}}, "adiabatic_ionisation_energy": {"the_ion_is": "rearranged", "eV": {"ωB97M-V": 9.41, "PBE0-D3(BJ)": 9.28, "r²SCAN-D4": 9.27, "B2GP-PLYP-D3(BJ)": 9.37, "CCSD(T)": 9.45}, "agreement": "They agree on its sign, and span 0.18 eV (2% of ωB97M-V's).", "of_which_eV": {"zero-point": 0.0, "spin–orbit": -0.02}}, "the_ion's_relaxation_from_the_neutral's_structure_in_ωB97M-V_eV": -0.97, "the_orbital_that_is_emptied_in_ωB97M-V": {"percent_on": {"Br 4p": 97}, "rms_radius_Å": 2.2, "without_that_electron_it_is_a": "doublet"}, "notes": ["TaCl2Br3⁺ has 1 new Br–Br contact at a bonding distance (2.76 Å).", "A spectrum is unlikely to show the adiabatic value, since that form is so unlike the neutral, and a barrier may lie between them."]}, "attachment": {"vertical_electron_affinity": {"eV": {"ωB97M-V": 2.66, "PBE0-D3(BJ)": 2.42, "r²SCAN-D4": 2.25, "B2GP-PLYP-D3(BJ)": 2.32, "CCSD(T)": 2.46}, "agreement": "They agree on its sign, and span 0.41 eV (15% of ωB97M-V's).", "of_which_eV": {"spin–orbit": 0.1}}, "adiabatic_electron_affinity": {"eV": {"ωB97M-V": 2.89, "PBE0-D3(BJ)": 2.62, "r²SCAN-D4": 2.47, "B2GP-PLYP-D3(BJ)": 2.55, "CCSD(T)": 2.73}, "agreement": "They agree on its sign, and span 0.42 eV (15% of ωB97M-V's).", "of_which_eV": {"zero-point": 0.02, "spin–orbit": 0.07}}, "anion's_vertical_detachment_energy": {"eV": {"ωB97M-V": 3.1, "PBE0-D3(BJ)": 2.83, "r²SCAN-D4": 2.63, "B2GP-PLYP-D3(BJ)": 2.72, "CCSD(T)": 2.86}, "agreement": "They agree on its sign, and span 0.47 eV (15% of ωB97M-V's).", "of_which_eV": {"spin–orbit": 0.09}}, "the_ion's_relaxation_from_the_neutral's_structure_in_ωB97M-V_eV": -0.24, "the_extra_electron's_orbital_in_the_relaxed_anion_in_ωB97M-V": {"percent_on": {"Ta 5d": 68, "Br 4p": 18, "Cl 3p": 8, "beyond the free atoms' filled and partly filled shells": 6}, "rms_radius_Å": 1.8, "without_that_electron_it_is_a": "singlet"}}, "breaking": {"a_threshold_is": "The least energy that an electron has to bring, for two parts at rest in their lowest forms. An ion can appear later than that, since no barrier or rate of breaking is calculated, and attachment happens only at the molecule's resonances, which aren't calculated either. A negative threshold means that the step gives out energy. To break a bond into neutrals or an ion pair, an electron usually has to excite the molecule first, which can take several eV more than the energy given. Only the breaks that are listed were calculated, and another, such as one within a ligand or the loss of H2 or HX, may need less.", "breaks": [{"parts": [{"species": "TaClBr3", "name": "tribromochlorotantalum", "spins": {"TaClBr3": "doublet", "TaClBr3⁺": "singlet", "TaClBr3⁻": "triplet"}, "in_ωB97M-V_eV": {"adiabatic ionisation energy": 7.11, "adiabatic electron affinity": 2.15}}, {"species": "Cl", "name": "chlorine atom", "spins": {"Cl": "doublet", "Cl⁺": "triplet", "Cl⁻": "singlet"}, "in_ωB97M-V_eV": {"adiabatic ionisation energy": 12.99, "adiabatic electron affinity": 3.59}}], "thresholds": [{"bond dissociation energy at 0 K": "TaCl2Br3 → TaClBr3 + Cl", "eV": {"ωB97M-V": 3.42, "PBE0-D3(BJ)": 3.56, "r²SCAN-D4": 3.69, "B2GP-PLYP-D3(BJ)": 3.67, "CCSD(T)": 3.51}, "agreement": "They agree on its sign, and span 0.27 eV (8% of ωB97M-V's).", "of_which_eV": {"zero-point": -0.04, "spin–orbit": -0.08}}, {"dissociative ionisation": "e⁻ + TaCl2Br3 → TaClBr3⁺ + Cl + 2 e⁻", "eV": {"ωB97M-V": 10.53, "PBE0-D3(BJ)": 10.5, "r²SCAN-D4": 10.52, "B2GP-PLYP-D3(BJ)": 10.45, "CCSD(T)": 10.45}, "agreement": "They agree on its sign, and span 0.08 eV (1% of ωB97M-V's).", "of_which_eV": {"zero-point": -0.03, "spin–orbit": -0.07}, "dissociation_energy_of_TaCl2Br3⁺_into_these_in_ωB97M-V_eV": 1.12}, {"dissociative ionisation": "e⁻ + TaCl2Br3 → TaClBr3 + Cl⁺ + 2 e⁻", "eV": {"ωB97M-V": 16.41, "PBE0-D3(BJ)": 16.54, "r²SCAN-D4": 16.72, "B2GP-PLYP-D3(BJ)": 16.56, "CCSD(T)": 16.41}, "agreement": "They agree on its sign, and span 0.31 eV (2% of ωB97M-V's).", "of_which_eV": {"zero-point": -0.04, "spin–orbit": -0.05}, "dissociation_energy_of_TaCl2Br3⁺_into_these_in_ωB97M-V_eV": 7.0}, {"dissociative attachment": "e⁻ + TaCl2Br3 → TaClBr3⁻ + Cl", "eV": {"ωB97M-V": 1.27, "PBE0-D3(BJ)": 1.57, "r²SCAN-D4": 1.78, "B2GP-PLYP-D3(BJ)": 1.75, "CCSD(T)": 1.46}, "agreement": "They agree on its sign, and span 0.51 eV (40% of ωB97M-V's).", "of_which_eV": {"zero-point": -0.06, "spin–orbit": -0.08}, "dissociation_energy_of_TaCl2Br3⁻_into_these_in_ωB97M-V_eV": 4.17}, {"dissociative attachment": "e⁻ + TaCl2Br3 → TaClBr3 + Cl⁻", "eV": {"ωB97M-V": -0.16, "PBE0-D3(BJ)": 0.04, "r²SCAN-D4": 0.12, "B2GP-PLYP-D3(BJ)": 0.16, "CCSD(T)": -0.01}, "agreement": "They disagree on its sign, and span 0.32 eV (200% of ωB97M-V's).", "of_which_eV": {"zero-point": -0.04, "spin–orbit": -0.04}, "dissociation_energy_of_TaCl2Br3⁻_into_these_in_ωB97M-V_eV": 2.73}, {"ion pair": "e⁻ + TaCl2Br3 → TaClBr3⁺ + Cl⁻ + e⁻", "eV": {"ωB97M-V": 6.95, "PBE0-D3(BJ)": 6.98, "r²SCAN-D4": 6.94, "B2GP-PLYP-D3(BJ)": 6.94, "CCSD(T)": 6.92}, "agreement": "They agree on its sign, and span 0.06 eV (1% of ωB97M-V's).", "of_which_eV": {"zero-point": -0.03, "spin–orbit": -0.03}}]}, {"parts": [{"species": "TaCl2Br2", "name": "dibromodichlorotantalum", "spins": {"TaCl2Br2": "doublet", "TaCl2Br2⁺": "singlet", "TaCl2Br2⁻": "triplet"}, "in_ωB97M-V_eV": {"adiabatic ionisation energy": 7.15, "adiabatic electron affinity": 2.08}}, {"species": "Br", "name": "bromine atom", "spins": {"Br": "doublet", "Br⁺": "triplet", "Br⁻": "singlet"}, "in_ωB97M-V_eV": {"adiabatic ionisation energy": 11.71, "adiabatic electron affinity": 3.23}}], "thresholds": [{"bond dissociation energy at 0 K": "TaCl2Br3 → TaCl2Br2 + Br", "eV": {"ωB97M-V": 2.68, "PBE0-D3(BJ)": 2.93, "r²SCAN-D4": 3.05, "B2GP-PLYP-D3(BJ)": 3.07, "CCSD(T)": 2.85}, "agreement": "They agree on its sign, and span 0.39 eV (15% of ωB97M-V's).", "of_which_eV": {"zero-point": -0.03, "spin–orbit": -0.18}}, {"dissociative ionisation": "e⁻ + TaCl2Br3 → TaCl2Br2⁺ + Br + 2 e⁻", "eV": {"ωB97M-V": 9.83, "PBE0-D3(BJ)": 9.92, "r²SCAN-D4": 9.94, "B2GP-PLYP-D3(BJ)": 9.93, "CCSD(T)": 9.85}, "agreement": "They agree on its sign, and span 0.11 eV (1% of ωB97M-V's).", "of_which_eV": {"zero-point": -0.01, "spin–orbit": -0.17}, "dissociation_energy_of_TaCl2Br3⁺_into_these_in_ωB97M-V_eV": 0.42}, {"dissociative ionisation": "e⁻ + TaCl2Br3 → TaCl2Br2 + Br⁺ + 2 e⁻", "eV": {"ωB97M-V": 14.39, "PBE0-D3(BJ)": 14.68, "r²SCAN-D4": 14.87, "B2GP-PLYP-D3(BJ)": 14.74, "CCSD(T)": 14.52}, "agreement": "They agree on its sign, and span 0.48 eV (3% of ωB97M-V's).", "of_which_eV": {"zero-point": -0.03, "spin–orbit": -0.23}, "dissociation_energy_of_TaCl2Br3⁺_into_these_in_ωB97M-V_eV": 4.98}, {"dissociative attachment": "e⁻ + TaCl2Br3 → TaCl2Br2⁻ + Br", "eV": {"ωB97M-V": 0.6, "PBE0-D3(BJ)": 0.99, "r²SCAN-D4": 1.2, "B2GP-PLYP-D3(BJ)": 1.2, "CCSD(T)": 0.87}, "agreement": "They agree on its sign, and span 0.60 eV (100% of ωB97M-V's).", "of_which_eV": {"zero-point": -0.06, "spin–orbit": -0.19}, "dissociation_energy_of_TaCl2Br3⁻_into_these_in_ωB97M-V_eV": 3.49}, {"dissociative attachment": "e⁻ + TaCl2Br3 → TaCl2Br2 + Br⁻", "eV": {"ωB97M-V": -0.55, "PBE0-D3(BJ)": -0.34, "r²SCAN-D4": -0.27, "B2GP-PLYP-D3(BJ)": -0.16, "CCSD(T)": -0.41}, "agreement": "They agree on its sign, and span 0.39 eV (71% of ωB97M-V's).", "of_which_eV": {"zero-point": -0.03, "spin–orbit": -0.03}, "dissociation_energy_of_TaCl2Br3⁻_into_these_in_ωB97M-V_eV": 2.34}, {"ion pair": "e⁻ + TaCl2Br3 → TaCl2Br2⁺ + Br⁻ + e⁻", "eV": {"ωB97M-V": 6.6, "PBE0-D3(BJ)": 6.66, "r²SCAN-D4": 6.61, "B2GP-PLYP-D3(BJ)": 6.7, "CCSD(T)": 6.59}, "agreement": "They agree on its sign, and span 0.11 eV (2% of ωB97M-V's).", "of_which_eV": {"zero-point": -0.01, "spin–orbit": -0.01}}]}], "notes": ["In ωB97M-V the lowest dissociative ionisation here is e⁻ + TaCl2Br3 → TaCl2Br2⁺ + Br + 2 e⁻, at 9.83 eV. It's the lowest in the other methods too.", "In ωB97M-V the lowest dissociative attachment here is e⁻ + TaCl2Br3 → TaCl2Br2 + Br⁻, at -0.55 eV. It's the lowest in the other methods too."]}, "structures": [{"species": "TaCl2Br3", "spin": "singlet", "starts_relaxed": {"by the learned potential": 16, "by DFT": 6}, "in_ωB97X-D3(BJ)": {"parts": [{"part": "Ta", "count": 1, "Hirshfeld_charge_e": 0.53}, {"part": "Cl", "count": 1, "distances_Å": {"Ta–Cl": 2.267}, "Hirshfeld_charge_e": -0.1}, {"part": "Cl", "count": 1, "distances_Å": {"Ta–Cl": 2.309}, "Hirshfeld_charge_e": -0.15}, {"part": "Br", "count": 2, "distances_Å": {"Ta–Br": 2.414}, "Hirshfeld_charge_e": -0.07}, {"part": "Br", "count": 1, "distances_Å": {"Ta–Br": 2.46}, "Hirshfeld_charge_e": -0.14}], "angles_degrees": {"Br–Ta–Br": [90, 119], "Br–Ta–Cl": [90, 120, 180], "Cl–Ta–Cl": [90]}, "zero_point_energy_eV": 0.146, "harmonic_wavenumbers_cm⁻¹": "41 48 109 111 126 142 174 237 274 297 375 417", "atoms_Å": "Ta 0.000 0.000 0.000; Cl -1.743 0.000 -1.449; Cl -1.198 -1.368 1.424; Br 0.140 1.671 1.737; Br 1.724 -1.682 -0.167; Br 1.263 1.466 -1.520"}}, {"species": "TaCl2Br3⁺", "spin": "doublet", "⟨S²⟩_in_ωB97M-V": 0.76, "starts_relaxed": {"by the learned potential": 20, "by DFT": 8}, "in_ωB97X-D3(BJ)": {"parts": [{"part": "Ta", "count": 1, "Hirshfeld_charge_e": 0.58, "Hirshfeld_spin": 0.01}, {"part": "Cl", "count": 1, "distances_Å": {"Ta–Cl": 2.219}, "Hirshfeld_charge_e": 0.02, "Hirshfeld_spin": 0.0}, {"part": "Cl", "count": 1, "distances_Å": {"Ta–Cl": 2.231}, "Hirshfeld_charge_e": 0.0, "Hirshfeld_spin": 0.0}, {"part": "Br", "count": 1, "distances_Å": {"Ta–Br": 2.338}, "Hirshfeld_charge_e": 0.11, "Hirshfeld_spin": 0.0}, {"part": "Br", "count": 1, "distances_Å": {"Ta–Br": 2.528}, "Hirshfeld_charge_e": 0.15, "Hirshfeld_spin": 0.49}, {"part": "Br", "count": 1, "distances_Å": {"Ta–Br": 2.558}, "Hirshfeld_charge_e": 0.14, "Hirshfeld_spin": 0.5}], "angles_degrees": {"Br–Ta–Br": [66, 100, 113], "Br–Ta–Cl": [88, 91, 103, 109, 134, 150], "Cl–Ta–Cl": [99]}, "zero_point_energy_eV": 0.15, "harmonic_wavenumbers_cm⁻¹": "6 79 99 108 123 149 175 183 267 331 441 457", "atoms_Å": "Ta 0.000 0.000 0.000; Cl -1.716 0.449 -1.334; Cl -0.870 -1.696 1.160; Br 0.186 1.707 1.587; Br 2.106 -1.378 -0.235; Br 1.641 0.873 -1.759"}}, {"species": "TaCl2Br3⁻", "spin": "doublet", "⟨S²⟩_in_ωB97M-V": 0.75, "starts_relaxed": {"by the learned potential": 20, "by DFT": 7}, "in_ωB97X-D3(BJ)": {"parts": [{"part": "Ta", "count": 1, "Hirshfeld_charge_e": 0.36, "Hirshfeld_spin": 0.78}, {"part": "Cl", "count": 1, "distances_Å": {"Ta–Cl": 2.312}, "Hirshfeld_charge_e": -0.2, "Hirshfeld_spin": 0.0}, {"part": "Cl", "count": 1, "distances_Å": {"Ta–Cl": 2.394}, "Hirshfeld_charge_e": -0.33, "Hirshfeld_spin": 0.07}, {"part": "Br", "count": 2, "distances_Å": {"Ta–Br": 2.478}, "Hirshfeld_charge_e": -0.24, "Hirshfeld_spin": 0.04}, {"part": "Br", "count": 1, "distances_Å": {"Ta–Br": 2.552}, "Hirshfeld_charge_e": -0.34, "Hirshfeld_spin": 0.06}], "angles_degrees": {"Br–Ta–Br": [90, 115], "Br–Ta–Cl": [90, 91, 122, 123, 179], "Cl–Ta–Cl": [91]}, "zero_point_energy_eV": 0.127, "harmonic_wavenumbers_cm⁻¹": "39 50 90 95 109 119 149 208 241 258 319 376", "atoms_Å": "Ta 0.000 0.000 0.000; Cl -1.751 -0.018 -1.510; Cl -1.236 -1.412 1.487; Br 0.193 1.696 1.796; Br 1.818 -1.681 -0.072; Br 1.361 1.509 -1.544"}}], "run_times": ["search over shapes, conformers and spins, with the learned potential OrbMol-v2, 3 runs (5 to 6 atoms): 9 to 13 s each on 4 vCPUs (AMD EPYC, Intel Xeon).", "ωB97X-D3(BJ) relaxations of a neutral species, with its vibrations, and its single points in four functionals and with spin–orbit coupling, and its ions at that structure, its Hartree–Fock orbitals and its dipole in small fields, in PySCF, 3 runs (5 to 6 atoms): 1,152 to 2,527 s each on 8 vCPUs (AMD EPYC).", "CCSD(T) in a quadruple-zeta basis, in PySCF, 6 runs (6 atoms): 714 to 3,456 s each on 32 vCPUs (AMD EPYC, Intel Xeon).", "search over the ions' shapes, conformers and spins, with the learned potential OrbMol-v2, 3 runs (5 to 6 atoms): 19 to 25 s each on 4 vCPUs (AMD EPYC).", "ωB97X-D3(BJ) relaxations of a cation, with its vibrations, and its single points in four functionals and with spin–orbit coupling, in PySCF, 3 runs (5 to 6 atoms): 653 to 2,899 s each on 8 vCPUs (AMD EPYC).", "ωB97X-D3(BJ) relaxations of an anion, with its vibrations, and its single points in four functionals and with spin–orbit coupling, in PySCF, 3 runs (5 to 6 atoms): 2,434 to 4,375 s each on 8 vCPUs (AMD EPYC, Intel Xeon).", "ωB97X-D3(BJ) relaxations of a cation, with a single point in ωB97M-V, in PySCF (6 atoms): 320 s on 8 vCPUs (Intel Xeon).", "CCSD(T) in a quadruple-zeta basis, in PySCF, 12 runs (5 atoms): 380 to 3,537 s each on 16 vCPUs (AMD EPYC, Intel Xeon).", "ωB97X-D3(BJ) relaxations of a neutral species, with its vibrations, and its single points in four functionals and with spin–orbit coupling, and its ions at that structure, its Hartree–Fock orbitals and its dipole in small fields, in PySCF, 2 runs (1 atoms): 18 to 20 s each on 4 vCPUs (AMD EPYC).", "CCSD(T) in a quadruple-zeta basis, in PySCF, 6 runs (1 atoms): 6 to 16 s each on 4 vCPUs (AMD EPYC).", "ωB97X-D3(BJ) relaxations of a cation, with its vibrations, and its single points in four functionals and with spin–orbit coupling, in PySCF, 2 runs (1 atoms): 14 to 17 s each on 4 vCPUs (AMD EPYC).", "ωB97X-D3(BJ) relaxations of an anion, with its vibrations, and its single points in four functionals and with spin–orbit coupling, in PySCF, 2 runs (1 atoms): 13 to 22 s each on 4 vCPUs (AMD EPYC)."]}